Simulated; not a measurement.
{"formula": "Co3IrTe8", "space_group": "C2/m", "property": "optical response and colour of a metal", "method": {"name": "r²SCAN+rVV10", "program": "dft", "known_error": "In our tests on 21 metals, its reflectance near 633 nm missed the measured one by 4 percentage points in the median, but by 19 to 28 in copper, TiN and AuAl₂, and in an earlier test by 38 in VN."}, "notes": ["The spectrum is that of independent particles, without local fields or spin–orbit coupling. The free electrons' damping isn't calculated, but taken as 0.1 eV. The transitions between bands are smeared by 0.1 eV, and their lifetimes, which would smooth peaks and dips, are left out.", "A reflectance is a flat surface's at normal incidence, and the colour is that of its mirror reflection in daylight. They and ε are means over polarisations. The film is free-standing and has that mean ε, and the sunlight is AM1.5G. The sphere is far smaller than the wavelength, and a value for a range is a mean over photon energy. The dip is the lowest clear local minimum from 390 to 750 nm, and its place is only rough.", "Local fields would change ε most for light polarised perpendicular to its layers.", "The lowest plasmon is taken as the first energy at which ε₁ rises through zero with an ε₂ under 2, or under 5 if that zero is sharp. The strongest peak of energy loss can lie far higher. Over 8 eV ε₁ often grazes zero, so the plasmon can be many eV wide, and another zero could have counted. Its energy hasn't been tested against measurement."], "values": {"unscreened_plasma_energy_of_free_electrons_eV": 3.95, "least_unscreened_plasma_energy_over_polarisations_eV": 2.97, "polarisation_of_plasmon_and_onset": "in the direction in which the crystal conducts best", "lowest_plasmon_eV": 19.12, "interband_onset_eV": null, "reflectance_percent": {"450 nm": 51, "550 nm": 53, "633 nm": 51, "650 nm": 50}, "permittivity_at_633_nm": {"ε1": 3.3, "ε2": 20}, "dip_in_reflectance": {"wavelength_nm": 720, "reflectance_percent": 48}, "interband_ε2": {"0.5 eV": 34, "0.75 eV": 26, "1 eV": 25, "1.25 eV": 22, "1.5 eV": 18, "2 eV": 20, "3 eV": 9.7, "5 eV": 7.3}, "colour_CIELAB": {"L*": 78, "a*": -2, "b*": 2, "C*": 3}, "sunlight_absorbed_by_an_opaque_piece_percent": 45, "daylight_through_a_10_nm_film_percent": 24, "width_of_hyperbolic_range_eV": 0.0, "absorption_of_a_small_sphere_in_water_um2_per_um3": {"400 to 700 nm": 18, "700 to 1350 nm": 6.5}, "mean_interband_ε2_from_800_to_2500_nm": 24}, "structure": {"cell": {"a": 11.052, "b": 7.592, "c": 8.595, "beta": 130.01}, "sites": [["Co", "2a", 0, 0, 0], ["Co", "4f", 0.25, 0.25, 0.5], ["Ir", "2b", 0, 0.5, 0], ["Te", "4i", 0.0486, 0, 0.3326], ["Te", "4i", 0.4491, 0, 0.6564], ["Te", "8j", 0.2083, 0.242, 0.172]], "relaxed_in": "r²SCAN+rVV10", "starting_structure": "a calculated one from the Alexandria database"}, "ground_state": {"method": "r²SCAN+rVV10", "program": "dft", "energy_above_hull_meV_per_atom": 34, "magnetic_order": "none"}, "notes_on_the_results": {"notes": ["The free electrons' plasma energy is 3.95 eV (4.5 nearly perpendicular to the ab plane, 4.2 along b and 3.0 at 9° from a). The plasmon is given for light polarised in the direction in which the crystal conducts best. That polarisation's ε₁ first rises through zero at 1.71 eV, but with an ε₂ of 18 that is too damped to count as a plasmon. The lowest zero that is sharp, or has little loss, is the plasmon at 19.12 eV.", "For light polarised in the direction in which the crystal conducts best, the ε₂ of the transitions between bands is already over 1 at 0.3 eV, the lowest energy that is looked at, so no onset is given. A clear window, in which it stays under 1 just above the plasmon, is looked for only where the plasmon lies under 5 eV.", "At 633 nm, depending on the polarisation, the reflectance runs from 48 to 53%, a contrast of 5 points.", "The absorption of a small sphere of it in water has no strong, clear peak between 0.5 and 5 eV, but rises to 57 μm² per μm³ by 5 eV. The sphere's plasmon needs ε₁ near −3.5 and a small ε₂.", "From 2.08 eV to 4.30 eV, ε₁ is negative for one polarisation and positive for another, and that is the widest of several such stretches. But to count as hyperbolic it has to be larger in size than ε₂ in both, and no such range is 0.05 eV wide. Within that stretch it comes nearest at 2.98 eV, where ε is −2.9 + 9.9i nearly perpendicular to the ab plane and 2.7 + 9.3i at 3° from a."]}, "run_times": {"this_property": ["r²SCAN+rVV10 single point with independent-particle optics (12 atoms, 245 k-points, 198 bands, k·p interpolation between the k-points): 2.2 min on 16 vCPUs (AMD EPYC)."]}}